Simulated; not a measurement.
{"material": "A free film of rutile (P4₂/mnm) TiO2 with (100) faces, 6 layers of cations thick, in a 2×2 cell, at its crystal's own lattice, with 3 × (O replaced by 2 F) on each face of the cell", "series": ["A free film of rutile (P4₂/mnm) TiO2 with (100) faces, 6 layers of cations thick, in a 2×2 cell, at its crystal's own lattice, with both faces ended alike. What changes is the ending.", "A free film of rutile (P4₂/mnm) TiO2 with (100) faces, 6 layers of cations thick, in a 2×2 cell, at its crystal's own lattice, with n × (O replaced by 2 F) on each face of the cell. What changes is the number n."], "method": "Plane-wave PAW DFT in VASP 6.6.1, with static nuclei and a 600 eV cutoff, on a neutral periodic film of Ti24O42F12 with 14 Å of vacuum and a dipole correction. It was cut from the crystal's r²SCAN+rVV10 structure (indexed on a cell of 4.584, 4.584 and 2.951 Å at 90.0°, 90.0° and 90.0°), with a face of 5.901 × 9.168 Å at 90.0°. Energies are on a 2×1 k-mesh that is shifted off Γ. Levels are on a 2×2 one with Γ, which can miss a band's edge, and so are HSE06's energies, as differences from r²SCAN+rVV10's. One-shot HSE06 is HSE06's energy and levels on r²SCAN+rVV10's orbitals, without self-consistency. There is no vibrational energy, substrate or electrode. The learned potential PET-MAD, with an electrostatic term of ours, relaxed 1070 arrangements of a face on 1 cut of the crystal, with the inside held, and then 48 whole films. With its steps, r²SCAN+rVV10 relaxed 6 structures, and this is the lowest that keeps the phase. The others ended +0.04, +0.12, +0.22, +0.27 and +0.30 eV from it. No larger cell was searched, and no other phase unless the film fell into it. Its cations were cut only as they can be in the face's smallest cell. Every atom was free, with no symmetry. The other functionals' values are single points on that structure and on its crystal's. By our own marks, a film keeps its phase if at most a twentieth of its middle layers' bonds break, as few are new, and as vectors they lie within 0.35 Å of the crystal's on average. A bond that moves by over 1.2 Å counts as broken.", "known_errors": ["We have no measured energy for this sort of ending.", "The crystals' ionisation energies in HSE06, one-shot or self-consistent, against 9 from photoemission on oxides and GaN: 7% off on average (our mark is 10%), and 3 are too large in size; the changes between them are 71% off (mark 50%), and 24 of 27 go the right way. This missed our marks.", "A search with twice the effort, from another seed, found a lower form, by over 0.02 J/m², in 3 of 34 films with an ending or moved ions that keep their phase. The largest gain was 0.09 J/m², or 8% of their mean surface energy.", "The records give the forms so found, but a film with no such start may have missed as much.", "In PBEsol, Quantum ESPRESSO's energies for each area differ from VASP's by 1.1% on average, in 82 of our bare films.", "On average over the 83 of our bare TiO2 films that had both, one-shot HSE06 differs from self-consistent HSE06 by 1.2% in the energy for each area, -0.04 eV (-0.4%) in the ionisation energy and +0.40 eV (+10.1%) in the gap.", "All these functionals put the anatase, brookite and α-PbO₂-type crystals under rutile, but calorimetry has the first two 27 and 7 meV per cation over it (Ranade et al., 2002), so comparisons of TiO2's phases are biased against rutile."], "thickness_at_the_crystal's_density_nm": 1.38, "r²SCAN+rVV10_phase": "Of the 72 bonds that its middle has as cut, it has broken 0, and it has made 0 new. As vectors they lie 0.09 Å from the crystal's. The coordination there is 5.9. So it keeps its phase.", "energies": {"about": "The film's energy over that of its crystal and the gases, for the area of its two faces, so it's their mean. The cell takes up 12 HF and gives off 6 H2O, as free molecules at 0 K.", "surface_energy_J_per_m2": {"r²SCAN+rVV10": -0.275, "r²SCAN": -0.455, "PBEsol": -0.378, "LDA": -0.341, "one-shot HSE06": -0.42}, "the_compound's_usual_phase": "rutile (P4₂/mnm)", "the_film's_energy_over_that_phase's_crystal_and_the_gases_meV_per_cation": {"r²SCAN+rVV10": -77.4, "r²SCAN": -128.1, "PBEsol": -106.4, "LDA": -96.1, "one-shot HSE06": -118.1}, "coverage": "5.55 × (O replaced by 2 F) per nm²", "energy_of_the_change_from_the_bare_film_eV": {"for": "each (O replaced by 2 F)", "r²SCAN+rVV10": -1.619, "r²SCAN": -1.548, "PBEsol": -1.341, "LDA": -1.592, "one-shot HSE06": -1.319, "methods_agree_on_the_sign": "yes"}}, "r²SCAN+rVV10_stress": {"about": "The film's stress beyond its crystal's, as the mean of its two faces. It's positive where a face would shrink, and x is along the cell's first axis.", "surface_stress_N_per_m": {"xx": 0.31, "yy": 0.1, "xy": -0.18}}, "levels_eV": {"the_top's_vacuum_over_the_bottom's": {"r²SCAN+rVV10": 0.01, "r²SCAN": 0.01, "PBEsol": 0.01, "LDA": 0.01}, "about_the_edges": "Against the vacuum beside each face. The film's own edges are its last filled and first empty levels, wherever in the film they lie. The crystal's edges are those of the bulk, placed by the mean potential at the middle layers' cations, so they leave out surface states and confinement.", "the_film's_own_edges": {"r²SCAN+rVV10": {"top": {"ionisation_energy": 8.69, "electron_affinity": 6.11}, "bottom": {"ionisation_energy": 8.68, "electron_affinity": 6.1}, "gap": 2.58}, "one-shot HSE06": {"top": {"ionisation_energy": 9.39, "electron_affinity": 5.19}, "bottom": {"ionisation_energy": 9.38, "electron_affinity": 5.18}, "gap": 4.19}}, "the_crystal's_edges": {"r²SCAN+rVV10": {"top": {"ionisation_energy": 8.47, "electron_affinity": 6.26}, "bottom": {"ionisation_energy": 8.46, "electron_affinity": 6.25}, "gap": 2.2}, "one-shot HSE06": {"top": {"ionisation_energy": 9.15, "electron_affinity": 5.34}, "bottom": {"ionisation_energy": 9.14, "electron_affinity": 5.33}, "gap": 3.81}}, "change_in_the_crystal's_ionisation_energy_from_the_bare_film_as_the_faces'_mean": {"r²SCAN+rVV10": 0.78, "one-shot HSE06": 0.78, "methods_agree_on_the_sign": "yes"}}, "r²SCAN+rVV10_structure": {"about": "Coordinations are Hoppe's effective ones, with their weighted bond lengths. An anion's charge is Bader's, with its hydrogens'. A face's anions are those down to 1.2 Å under its outer layer of cations.", "space_group_within_0.05_A": "P1", "its_cut_leaves_two_like_faces": true, "the_crystal": {"coordination": 6.0, "bond_A": 1.954, "bader_charge_e": 2.37, "anions": ["16 O on 3 cations at 1.95 Å, -1.18 e"]}, "layers_of_cations_from_the_top": {"coordination": [4.7, 5.7, 5.9, 5.9, 5.8, 4.7], "bond_A": [1.876, 1.938, 1.952, 1.95, 1.941, 1.876], "bader_charge_e": [2.35, 2.36, 2.36, 2.36, 2.36, 2.35]}, "spacings_between_them_A": [2.533, 2.291, 2.305, 2.29, 2.532], "their_changes_from_the_crystal's_percent": [10.5, -0.1, 0.6, -0.1, 10.5], "each_face's_anions_and_any_foreign_ones_inside": {"top": ["2 F on 1 cation at 1.75 Å, -0.58 e", "4 F on 2 cations at 1.98 Å, -0.71 e", "3 O on 2 cations at 1.80 Å, -1.00 e", "2 O on 3 cations at 2.02 Å, -1.23 e"], "bottom": ["2 F on 1 cation at 1.75 Å, -0.58 e", "4 F on 2 cations at 1.98 Å, -0.71 e", "3 O on 2 cations at 1.80 Å, -1.00 e", "2 O on 3 cations at 2.02 Å, -1.23 e"]}, "cell_A": [[5.901, 0.0, 0.0], [0.0, 9.168, 0.0], [0.0, 0.0, 28.5]], "fractional_positions": {"F": "0.7382 0.3823 0.7546; 0.2534 0.3845 0.7540; 0.7490 0.8946 0.7503; 0.4997 0.1473 0.7315; 0.9708 0.8626 0.6688; 0.5258 0.8587 0.6685; 0.7766 0.6096 0.3316; 0.2220 0.6123 0.3309; 0.7499 0.8975 0.2683; 0.9973 0.6463 0.2497; 0.5028 0.1357 0.2461; 0.9882 0.1331 0.2454", "O": "0.5017 0.6521 0.7337; 0.0005 0.6504 0.7336; 0.9921 0.1501 0.7305; 0.0117 0.3634 0.6764; 0.4839 0.3683 0.6758; 0.2476 0.5992 0.6526; 0.2513 0.0999 0.6521; 0.7511 0.6020 0.6515; 0.7431 0.1126 0.6507; 0.7501 0.3976 0.5917; 0.2463 0.9014 0.5902; 0.2500 0.4014 0.5899; 0.7513 0.9067 0.5887; 0.5003 0.6539 0.5714; 0.9985 0.6523 0.5714; 0.0016 0.1528 0.5711; 0.4980 0.1523 0.5705; 0.4983 0.8512 0.5095; 0.9979 0.3526 0.5093; 0.5019 0.3517 0.5092; 0.9992 0.8509 0.5087; 0.2487 0.6006 0.4911; 0.7517 0.1022 0.4908; 0.7488 0.6017 0.4906; 0.2478 0.1023 0.4902; 0.7468 0.9027 0.4290; 0.2492 0.4024 0.4287; 0.2520 0.9029 0.4286; 0.7498 0.4043 0.4283; 0.0014 0.6569 0.4112; 0.4999 0.1519 0.4100; 0.4964 0.6520 0.4095; 0.9996 0.1481 0.4081; 0.9958 0.8616 0.3494; 0.0006 0.3524 0.3484; 0.5008 0.8501 0.3476; 0.4967 0.3488 0.3471; 0.7349 0.1170 0.3243; 0.2609 0.1135 0.3237; 0.2425 0.9010 0.2693; 0.2478 0.4017 0.2662; 0.7497 0.4037 0.2660", "Ti": "0.2534 0.5573 0.7177; 0.7526 0.7484 0.7109; 0.7637 0.2629 0.7066; 0.2331 0.2266 0.7032; 0.5052 0.4956 0.6240; 0.5182 0.0119 0.6220; 0.9930 0.5124 0.6195; 0.0091 0.9997 0.6173; 0.2515 0.2600 0.5416; 0.2571 0.7485 0.5407; 0.7480 0.2526 0.5398; 0.7432 0.7560 0.5393; 0.0034 0.0008 0.4619; 0.0009 0.5055 0.4613; 0.4998 0.0108 0.4578; 0.5084 0.5006 0.4569; 0.2530 0.7514 0.3817; 0.2398 0.2607 0.3798; 0.7654 0.7634 0.3787; 0.7549 0.2449 0.3762; 0.4837 0.9772 0.2968; 0.0131 0.0129 0.2931; 0.9994 0.4999 0.2890; 0.5006 0.3094 0.2821"}}, "run_times": ["a crystal's r²SCAN+rVV10 relaxation in VASP, with steps from PET-MAD (6 atoms): 218 s on 8 vCPUs (AMD EPYC).", "a search of the faces with the learned potential PET-MAD, 5 runs (18 to 78 atoms): 155 to 732 s each on 16 vCPUs (AMD EPYC, Intel Xeon).", "a film's r²SCAN+rVV10 relaxation in VASP, with steps from PET-MAD (18 atoms): 491 s on 8 vCPUs (Intel Xeon).", "a film's r²SCAN+rVV10 relaxation in VASP, with steps from PET-MAD, 13 runs (78 atoms): 806 to 2,540 s each on 16 vCPUs (AMD EPYC, Intel Xeon).", "relaxations with the learned potential PET-MAD (78 atoms): 44 s on 8 vCPUs (AMD EPYC).", "a film's single points in VASP, in r²SCAN+rVV10, r²SCAN, PBEsol and the LDA, with Bader's charges by critic2 (78 atoms): 2,236 s on 16 vCPUs (AMD EPYC).", "a film's one-shot HSE06 single point in VASP, after one in r²SCAN+rVV10 (78 atoms): 2,475 s on 32 vCPUs (AMD EPYC).", "a crystal's single points in VASP, in r²SCAN+rVV10, r²SCAN, PBEsol and the LDA, with Bader's charges by critic2, 3 runs (6 to 24 atoms): 78 to 435 s each on 8 vCPUs (AMD EPYC, Intel Xeon).", "a crystal's one-shot HSE06 single point in VASP, after one in r²SCAN+rVV10 (24 atoms): 330 s on 16 vCPUs (Intel Xeon).", "a crystal's one-shot HSE06 single point in VASP, after one in r²SCAN+rVV10, 2 runs (6 atoms): 182 to 351 s each on 8 vCPUs (AMD EPYC).", "a film's single points in VASP, in r²SCAN+rVV10, r²SCAN, PBEsol and the LDA, with Bader's charges by critic2 (18 atoms): 339 s on 8 vCPUs (AMD EPYC).", "a film's one-shot HSE06 single point in VASP, after one in r²SCAN+rVV10 (18 atoms): 301 s on 16 vCPUs (AMD EPYC).", "a film's HSE06 single point in VASP, after one in r²SCAN+rVV10 (18 atoms): 3,705 s on 32 vCPUs (AMD EPYC).", "a crystal's HSE06 single point in VASP, after one in r²SCAN+rVV10 (6 atoms): 1,736 s on 16 vCPUs (AMD EPYC).", "a molecule's r²SCAN+rVV10 relaxation in VASP, and its single points in the other functionals, 2 runs (2 to 3 atoms): 457 to 496 s each on 16 vCPUs (AMD EPYC)."]}